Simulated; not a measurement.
{"formula": "CaRh2GeSi", "space_group": "I4mm", "property": "orbital make-up of the electronic states", "method": {"name": "r²SCAN, with Löwdin's projections of the states", "program": "our DFT code", "known_error": "In our tests on 61 crystals, our DFT code and VASP agreed within 0.05 eV on a centre and 1 point on a share nine times in ten, but another choice of orbitals often changes a share by 10 to 60% of itself, and typically moves a centre by 0.1 eV, or by 0.3 for an early metal's d and 0.7 for a metal's p."}, "notes": ["Our DFT code projects the states on free atoms' orbitals, made orthogonal by Löwdin's method, and our own script averages over energy, so counts and shares are approximate.", "A shell's centre is the mean energy of the middle 80% of its filled states, over all its element's atoms, and its marks are the means around their 10% and 90% points. Its count includes its share of the bonds, so a formally empty shell has one too.", "Energies are from the Fermi level, and states are counted down to −12 eV, or −17 for Ge 4s, Ge 4p and Si 3p. A shell may have gaps between its marks, so its centre is a mean and needn't be a level. Weight in a distant band can pull a mark far out, and the centre too.", "Densities of states are of both spins, and are converged to about 5%, except beside narrow peaks and in dips. Those at the Fermi level are averaged over about 0.1 eV, so beside a steep edge they take in its tail.", "The rest of the states lies in shells that aren't named, such as most elements' outer s, or in no orbital, as between the atoms. Most metals' empty p shells aren't projected on, so their neighbours' counts and shares take in part of that weight.", "The empty d shell of Ca is projected on for the shares, and not for the counts.", "The d shell of Ca is wide enough to take in part of the neighbours' states, so its weight at the Fermi level can be too high."], "values": {"filled_shells": {"Rh 4d": {"electrons_per_atom": 8.5, "centre_eV": -3.19, "lower_mark_eV": -5.3, "upper_mark_eV": -1.5}, "Ge 4s": {"electrons_per_atom": 1.5, "centre_eV": -9.3, "lower_mark_eV": -10.6, "upper_mark_eV": -3.6}, "Ge 4p": {"electrons_per_atom": 3.0, "centre_eV": -3.66, "lower_mark_eV": -6.1, "upper_mark_eV": -1.0}, "Si 3p": {"electrons_per_atom": 2.9, "centre_eV": -3.85, "lower_mark_eV": -6.2, "upper_mark_eV": -1.1}}, "states_at_the_fermi_level_per_eV_per_atom": 0.27, "mean_states_per_eV_per_atom_in_ranges_from_the_fermi_level": {"−1.5 to 0 eV": 0.36, "−0.3 to 0 eV": 0.27, "0 to 0.3 eV": 0.32, "0 to 1.5 eV": 0.49}, "shares_at_the_fermi_level_percent": {"Rh 4d": 38, "Ge 4p": 17, "Ca 3d": 15, "Si 3p": 13, "Ge 4s": 2, "the rest": 14}, "states_at_the_fermi_level_per_eV_per_atom_of_its_element": {"Ca 3d": 0.21, "Rh 4d": 0.26, "Ge 4s": 0.03, "Ge 4p": 0.23, "Si 3p": 0.18}}, "structure": {"cell": {"a": 4.105, "c": 10.217}, "sites": [["Ca", "2a", 0, 0, 0], ["Rh", "4b", 0, 0.5, 0.2448], ["Ge", "2a", 0, 0, 0.3772], ["Si", "2a", 0, 0, 0.6312]], "relaxed_in": "r²SCAN", "starting_structure": "a calculated one from the Open Quantum Materials Database"}, "ground_state": {"method": "r²SCAN", "program": "our DFT code", "energy_above_hull_meV_per_atom": 0, "magnetic_order": "none"}, "notes_on_the_results": {"notes": ["Within 1.5 eV of the Fermi level the density of states, per eV and atom and averaged over about 0.1 eV, is highest (0.67) at +0.95 eV. Within 1.5 eV of the Fermi level it is lowest (0.24) at −1.25 eV."]}, "run_times": {"this_property": ["Our DFT code, r²SCAN single point with density of states, 2 runs (5 atoms, 9×9×9 k-mesh, 17×17×17 k-mesh for the density of states): 51 to 52 s each on 4 vCPUs (AMD EPYC).", "Of these, the runs added for the analysis of the shells (methods run: r²SCAN) used 3.5 vCPU-minutes.", "Of these, the runs added for the analysis of the Fermi level (methods run: r²SCAN) used 3.4 vCPU-minutes.", "A calculation may also rest on runs that weren't added for it."]}}